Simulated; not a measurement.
{"formula": "FeNi4Ir2", "space_group": "C2/m", "property": "magnetic ground state among collinear orders", "method": {"name": "r²SCAN", "program": "dft", "known_error": "On metals of V to Ni other than oxides and halides in our tests, it told rightly whether a magnet has a net moment or is an antiferromagnet in 82 of 96, made strong magnets' net moments 14% too large on average, and gave moments to 13 of 22 that have no magnetic order. Its competing phases and elements may have used any of our builds. Put on one zero, their energies agreed within 0.13 meV per atom in nine of ten, but about one magnetic run in fifty ended in another state."}, "notes": ["The moments are spins alone, and a site's is that within a sphere whose radius is about 0.4 of its atom's shortest bond.", "A label such as Ni1 counts that element's sites, in the structure's order.", "The values with spin–orbit coupling rest on a further run, with no atom moved and the spins started along c. All the others leave it out.", "Moments that are too large can reverse the polarisation's sign, as they do in iron.", "r²SCAN puts the magnetic metals Cr, Fe and Co too low in energy beside many of their compounds, so one that has been made can seem unstable, most of all where that element is among its competing phases.", "In our tests r²SCAN made most magnetic metals' net moments too large, a few by over half. A weak moment can be several times too large, and even a large one may not be real."], "caution": "Some of these results are doubtful; see the notes after them.", "values": {"magnetic_order": "ferromagnetic", "kind_of_order_is_decided_in_this_method": true, "net_moment_μB_per_formula_unit": 7.25, "magnetisation_T": 1.01, "site_moments_μB": {"Fe": 3.12, "Ni1": 0.79, "Ni2": 0.84, "Ir": 0.6}, "spin_polarisation_at_fermi_level_percent": -38, "with_spin_orbit": {"sizes_of_spin_moments_μB": {"Fe": 3.09, "Ni": 0.78, "Ir": 0.55}, "net_spin_moment_μB_per_formula_unit": 7.0}, "without_it_on_the_same_k_points": {"sizes_of_spin_moments_μB": {"Fe": 3.12, "Ni": 0.81, "Ir": 0.61}, "net_spin_moment_μB_per_formula_unit": 7.27}, "list_of_orders": [{"order": "parallel spins", "energy_meV_per_magnetic_atom": 0}, {"order": "spins opposed in none of the Fe–Fe pairs at 3.64 Å, all at 4.43 Å and none at 5.77 Å", "energy_meV_per_magnetic_atom": 10.5}, {"order": "spins opposed in half of the Fe–Fe pairs at 3.64 Å, 1/4 at 4.43 Å and none at 5.77 Å", "energy_meV_per_magnetic_atom": 16.6}, {"order": "spins opposed in none of the Fe–Fe pairs at 3.64 Å, all at 4.43 Å and all at 5.77 Å", "energy_meV_per_magnetic_atom": 22}, {"order": "spins opposed in all of the Fe–Fe pairs at 3.64 Å, half at 4.43 Å and all at 5.77 Å", "energy_meV_per_magnetic_atom": 23}]}, "structure": {"cell": {"a": 8.074, "b": 3.64, "c": 5.772, "beta": 98.37}, "sites": [["Fe", "2a", 0, 0, 0], ["Ni", "4i", 0.142, 0, 0.4322], ["Ni", "4i", 0.4309, 0, 0.2939], ["Ir", "4i", 0.2859, 0, 0.8455]], "relaxed_in": "r²SCAN", "starting_structure": "a calculated one from the Alexandria database"}, "ground_state": {"method": "r²SCAN", "program": "dft", "energy_above_hull_meV_per_atom": 61}, "notes_on_the_results": {"notes": ["By their coarse meshes of k-points, the list's energies can be several meV off.", "The polarisation is averaged over about 0.1 eV, and is negative since it favours the minority spin.", "This is the lowest state found from ten collinear starts. The list's distances and energies, per Fe or Ni atom, are from rougher runs with fewer k-points, on the structure relaxed from parallel spins. With the two compared states relaxed and with the full k-points, the best other state lies 6.2 meV per Fe or Ni atom higher. The list leaves out further states, from +28 up."]}}